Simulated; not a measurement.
{"formula": "Sr2YAlTe5", "space_group": "Cmc2_1", "property": "point defect", "of": {"defect": "Te vacancy", "site": ["Te", "4a", 0, 0.5014, 0.4177]}, "method": {"name": "DD-RSH-CAM supercell at one k-point, with the atoms held where r²SCAN+rVV10 left them after a search in PBEsol, and corrected for its size", "program": "VASP 6.6.1, with our DFT code for the band gap and the permittivities, and pydefect 0.10.1 for the correction", "known_error": "Seven anion vacancies' levels were 0.2 eV from measured ones on average."}, "notes": ["Only the nearest neighbours are listed, so longer bonds may be left out.", "The remaining notes are on the crystal's structure and ground state.", "The gap in r²SCAN+rVV10 is typically 20 to 30% too narrow, by our tests.", "With spin–orbit coupling a gap in r²SCAN+rVV10 is usually too narrow, so it needn't be nearer the real one than the gap without."], "caution": "Some of these results are doubtful; see the notes after them.", "structure": {"cell": {"a": 4.361, "b": 19.802, "c": 13.788}, "sites": [["Sr", "4a", 0, 0.1196, 0], ["Sr", "4a", 0, 0.1237, 0.3566], ["Y", "4a", 0, 0.2044, 0.6563], ["Al", "4a", 0, 0.4393, 0.255], ["Te", "4a", 0, 0.0429, 0.6451], ["Te", "4a", 0, 0.2945, 0.0046], ["Te", "4a", 0, 0.3124, 0.3172], ["Te", "4a", 0, 0.3554, 0.6767], ["Te", "4a", 0, 0.5014, 0.4177]], "relaxed_in": "r²SCAN+rVV10", "starting_structure": "a calculated one from the Alexandria database"}, "values": {"host_band_gap_eV": 2.0, "stable_charges": [2, 0], "further_charges_may_be_stable": true, "transition_levels": [{"charges": "+2/0", "above_valence_band_eV": 0.96, "below_conduction_band_eV": 1.04}]}, "ground_state": {"method": "r²SCAN+rVV10", "program": "our DFT code", "energy_above_hull_meV_per_atom": 9, "magnetic_order": "none"}, "notes_on_the_results": {"notes": ["Charges from +2 to 0 were calculated, in a supercell of 54 atoms whose images lie 11.9 Å apart. There, at one mean-value k-point, away from Γ, VASP relaxed eight defect structures with PBEsol, and then, with r²SCAN+rVV10, the best at each charge that the defect held. A relaxation stops, often at its first step in the second functional, once it is predicted to gain under 4 meV more in the first or 8 meV in the second, and that gain is counted. One that runs out of steps may have up to 50 meV left. The size correction (after Kumagai and Oba) uses a static permittivity of 13.4 to 14.5 by axis. Of three sites it is on the one that is lowest at a charge of +2, by 0.20 and 0.87 eV in PBEsol. Its other charges were started only there, and on another site its levels may differ. Of the five sites that Te has, only three were calculated.", "VASP then ran DD-RSH-CAM on three of the defect's structures and on the perfect cell, with the atoms held. Those are the states that were stable in r²SCAN or might become so, and the hybrid hasn't tested any other charge. The valence-band top is the perfect cell's highest level, moved by r²SCAN's step from its k-point to the true top, and the gap of 2.0 eV is DD-RSH-CAM's by our DFT code. These values leave out spin–orbit coupling, which narrows the ground state's gap by 0.24 eV. DD-RSH-CAM's share of exact exchange falls from 100% at short range to 14% at long range, which is the inverse of the crystal's electronic permittivity, and is half way between at 0.4 Å.", "As the Fermi level rises through the gap, the defect's charge goes from +2 to 0. (+2/0) lies 0.96 eV above the valence-band top and 1.04 eV below the conduction-band bottom. It takes more than one electron at once (negative U), and there the charge +1 lies 0.10 eV higher. No negative state was found to be stable in the gap.", "Counting from the valence-band top, the study from r²SCAN+rVV10's energies, in HSE06's gap of 1.8 eV, has (+2/0) at 0.75 eV. That puts (+2/0) 1.02 eV below HSE06's conduction-band bottom.", "At a charge of +2, one Al atom nearby moves 1.3 Å away from the site, and then has 4 Te at 2.60 to 2.86 Å. At a charge of 0, its nearest Al (at first 2.56 Å away) moves about 0.7 Å inwards.", "No run was made at a negative charge, since the search stops where PBEsol shows no level of the defect's own for more electrons, so such a state isn't ruled out."]}, "run_times": {"this_property": ["Our DFT code, r²SCAN DFPT permittivity and Born charges with their ground state (18 atoms, 24 k-points, 162-point k-mesh for the density and further k-points of its own for the field's response): 5.2 min on 16 vCPUs (Intel Xeon).", "Our DFT code, RPA@r²SCAN dielectric matrix at one q-point with its ground state (18 atoms, 3 k-points, 2,484 empty bands, 100 eV screening cutoff): 5.6 min on 16 vCPUs (Intel Xeon).", "Our DFT code, DD-RSH-CAM single point (18 atoms, 24 k-points): 3.0 min on 32 vCPUs (Intel Xeon).", "Our DFT code, r²SCAN single point, 2 runs (18 atoms): 27 s (20 k-points) and 69 s (80 k-points) on 4 vCPUs (AMD EPYC).", "Our DFT code, r²SCAN single point with band energies (18 atoms, 20 k-points, bands at 54 k-points): 29 s on 16 vCPUs (AMD EPYC).", "Our DFT code, r²SCAN single point with band energies, 3 runs (18 atoms): from 31 s (20 k-points, bands at 10 k-points) to 64 s (60 k-points, bands at 4 k-points) on 4 vCPUs, summing to 2.1 min.", "Our DFT code, HSE06 single point (18 atoms, 24 k-points): 4.6 min on 32 vCPUs (Intel Xeon).", "Our DFT code, r²SCAN DFPT Γ-point phonons, permittivity and Born charges with their ground state (18 atoms, 24 k-points, 162-point k-mesh for the density and further k-points of its own for the field's response): 4.7 min on 16 vCPUs (Intel Xeon).", "pydefect, finite-size charge corrections, 10 runs: 1 to 3 s each on 4 vCPUs (AMD EPYC), summing to 20 s.", "Its runs, timed or not, include those on the perfect crystal, and the semilocal search for the defect's structures."]}}